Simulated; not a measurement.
{"formula": "Fe2NiIr", "space_group": "Pmmm", "property": "orbital make-up of the electronic states", "method": {"name": "r²SCAN, with Löwdin's projections of the states", "program": "our DFT code", "known_error": "In our tests on 61 crystals, our DFT code and VASP agreed within 0.05 eV on a centre and 1 point on a share nine times in ten, but another choice of orbitals often changes a share by 10 to 60% of itself, and typically moves a centre by 0.1 eV, or by 0.3 for an early metal's d and 0.7 for a metal's p."}, "notes": ["Our DFT code projects the states on free atoms' orbitals, made orthogonal by Löwdin's method, and our own script averages over energy, so counts and shares are approximate.", "A shell's centre is the mean energy of the middle 80% of its filled states, over all its element's atoms, and its marks are the means around their 10% and 90% points. Its count includes its share of the bonds, so a formally empty shell has one too.", "Energies are from the Fermi level, and states are counted down to −12 eV. A shell may have gaps between its marks, so its centre is a mean and needn't be a level. Weight in a distant band can pull a mark far out, and the centre too.", "Densities of states are of both spins, and are converged to about 5%, except beside narrow peaks and in dips. Those at the Fermi level are averaged over about 0.1 eV, so beside a steep edge they take in its tail.", "The rest of the states lies in shells that aren't named, such as most elements' outer s, or in no orbital, as between the atoms. Most metals' empty p shells aren't projected on, so their neighbours' counts and shares take in part of that weight.", "These states are calculated without spin–orbit coupling, which would split Ir 5d.", "The remaining notes are on the crystal's structure and ground state.", "r²SCAN puts the magnetic metals Cr, Fe and Co too low in energy beside many of their compounds, so one that has been made can seem unstable, most of all where that element is among its competing phases.", "r²SCAN can give a metal moments that are too large, or that the real one lacks, and can choose the wrong order."], "values": {"filled_shells": {"Fe 3d": {"electrons_per_atom": 6.5, "centre_eV": -3.67, "lower_mark_eV": -5.7, "upper_mark_eV": -1.3}, "Ni 3d": {"electrons_per_atom": 8.8, "centre_eV": -2.54, "lower_mark_eV": -4.4, "upper_mark_eV": -1.1}, "Ir 5d": {"electrons_per_atom": 8.1, "centre_eV": -3.5, "lower_mark_eV": -5.9, "upper_mark_eV": -1.1}}, "states_at_the_fermi_level_per_eV_per_atom": 0.7, "mean_states_per_eV_per_atom_in_ranges_from_the_fermi_level": {"−1.5 to 0 eV": 0.82, "−0.3 to 0 eV": 0.61, "0 to 0.3 eV": 1.02, "0 to 1.5 eV": 1.06}, "shares_at_the_fermi_level_percent": {"Fe 3d": 51, "Ni 3d": 23, "Ir 5d": 14, "the rest": 13}, "states_at_the_fermi_level_per_eV_per_atom_of_its_element": {"Fe 3d": 0.72, "Ni 3d": 0.64, "Ir 5d": 0.39}}, "structure": {"cell": {"a": 2.767, "b": 3.39, "c": 5.351}, "sites": [["Fe", "2q", 0, 0, 0.2453], ["Ni", "1f", 0.5, 0.5, 0], ["Ir", "1h", 0.5, 0.5, 0.5]], "relaxed_in": "r²SCAN", "starting_structure": "a calculated one from the Alexandria database"}, "ground_state": {"method": "r²SCAN", "program": "our DFT code", "energy_above_hull_meV_per_atom": 73, "magnetic_order": "antiferromagnetic"}, "notes_on_the_results": {"notes": ["Within 1.5 eV of the Fermi level the density of states, per eV and atom and averaged over about 0.1 eV, is highest (1.35) at +1.40 eV. Within 1.5 eV of the Fermi level it is lowest (0.55) at −0.35 eV."]}, "run_times": {"this_property": ["Our DFT code, r²SCAN single point with density of states (8 atoms, 572 k-points, 2,736-point k-mesh for the density of states, spin-polarised): 91 s on 16 vCPUs (Intel Xeon)."]}}